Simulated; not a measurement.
{"formula": "Pd8PtSb2", "space_group": "C2/m", "property": "plasma frequency and Fermi velocity", "method": {"name": "r²SCAN", "program": "The DFT code and BoltzTraP2 26.3.1", "known_error": "In our tests on 28 metals, its plasma frequencies missed the measured ones by 13% in the median and were mostly too high, most of all in the magnets Fe and FeSn, at 1.7 and 2.6 times the measured."}, "notes": ["BoltzTraP2 interpolated the bands from 6994 irreducible k-points. The sums over the Fermi surface are at 300 K, without spin–orbit coupling. The plasma frequency is Drude's, unscreened. All electrons are taken to have one mean free path λ, which isn't calculated. Correlations that make electrons heavier are left out."], "values": {"plasma_frequency_eV": 3.8, "rms_fermi_velocity_1e5_m_per_s": 3.84, "resistivity_times_mean_free_path_1e-16_ohm_m2": 14.4, "lowest_plasma_frequency_eV": 3.33, "highest_plasma_frequency_eV": 4.07, "resistivity_times_mean_free_path_along_best_axis_1e-16_ohm_m2": 13.3, "resistivity_times_mean_free_path_along_worst_axis_1e-16_ohm_m2": 16.7}, "structure": {"cell": {"a": 14.429, "b": 4.072, "c": 6.487, "beta": 110.96}, "sites": [["Pd", "4i", 0.0911, 0, 0.4532], ["Pd", "4i", 0.1732, 0, 0.9196], ["Pd", "4i", 0.348, 0, 0.7832], ["Pd", "4i", 0.4639, 0, 0.256], ["Pt", "2a", 0, 0, 0], ["Sb", "4i", 0.2958, 0, 0.3314]], "relaxed_in": "r²SCAN", "starting_structure": "a calculated one from the Alexandria database"}, "ground_state": {"method": "r²SCAN", "program": "dft", "energy_above_hull_meV_per_atom": 52, "magnetic_order": "none"}, "notes_on_the_results": {"notes": ["The plasma frequency is 4.07 eV at 18° from [101], 3.96 along b and 3.33 at 24° from c, with a root mean square of 3.80. On their own k-mesh, these sums have 0.61 states per eV and atom at the Fermi level.", "The resistivity times λ is 13.3 × 10⁻¹⁶ Ω m² along b, 13.5 at 17° from the normal to the bc plane and 16.7 at 17° from c, with a harmonic mean of 14.4.", "The remaining notes are on the crystal's structure and ground state.", "Another structure of this formula, one from Alexandria in space group Immm, lies 31 meV per atom below the crystal."]}, "run_times": {"this_property": ["r²SCAN single point with band energies, 18 runs (11 atoms, 270 k-points): from 9 s (bands at 121 k-points) to 66 s (bands at 914 k-points) on 16 vCPUs, summing to 12 min.", "BoltzTraP2, band interpolation and Boltzmann transport, 4 runs (11 atoms, 6 bands): from 3 s (121 irreducible k-points) to 39 s (2,577 irreducible k-points) on 4 vCPUs (AMD EPYC), summing to 52 s.", "BoltzTraP2, band interpolation and Boltzmann transport (11 atoms, 6 bands, 6,994 irreducible k-points): 2.9 min on 32 vCPUs (AMD EPYC).", "Together these used 4.7 vCPU-hours."]}}